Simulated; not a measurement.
{"material": "amorphous Ta₂O₅", "defect": "P in place of O", "method": "These results are calculated by density functional theory, in the hybrid HSE06 unless a key names another functional. The film is modelled by 6 periodic cells, with no surface, which were chosen from 8 for a low energy and a wide gap. First the learned potential PET-MAD-S 1.6 quenched them from the melt at about 70 K/ps, with springs to keep hot anions from pairing. r²SCAN then aged each by keeping whichever of over 100 local disturbances lowered it, and r²SCAN+rVV10 relaxed it to zero stress. Plain r²SCAN then relaxed its atoms once more. Each site is a random O atom of a cell. The film only relaxes about the defect, and isn't melted or annealed with it, so an impurity that was there during growth may be bonded otherwise. Our plane-wave PAW DFT code relaxed each charge at fixed volume and spin, first in r²SCAN (500 eV) from distorted starts and from the neighbouring charges' structures, and then in HSE06 (450 eV) from the best of those, at Γ. Spin–orbit coupling and zero-point motion are left out. Charged cells have Kumagai and Oba's correction, and vertical levels that of Gake et al., both in our own code, with the film's dielectric constants from perturbation theory in r²SCAN, at Γ in one to three of its cells.", "known_error": "In our tests, mostly on vacancies, H and main-group guests in oxides and nitrides, a site's thermodynamic level in HSE06 moved by 0.05 eV in VASP at the same structures (root mean square), by 0.2 in a cell four times as large, and by 0.2 with 60% more starts, which moved a mean of six sites by 0.1. Most hardly moved, and a few by 1 eV or more. Those starts moved HSE06's vertical levels by 0.4 eV, and formation energies in both HSE06 and r²SCAN by 0.2, apart from two sites in Si₃N₄. Where we compared them, HSE06's gaps of such cells lay from about 1.5 eV under measured ones (SiO₂ and AlN) to about 1 over (Nb₂O₅), so whether a level near an edge is in a real film's gap isn't settled.", "check_against_measurements": "In HSE06, eleven vertical levels in amorphous oxides were 0.9 eV from measured absorption, photoemission and detrapping energies (root mean square), which misses our bar of 0.6, though an absorption also has the attraction that these leave out. The error in a change was 1.2 eV, against 2.1 for predicting none. HSE06's thermodynamic levels in two silicate glasses failed against redox potentials in melts: under 80% of pairs were in order, and changes were worse than predicting none. A melt compensates each charge and these cells don't, and the errors follow the defect's charge, by about 1 eV for each unit.", "definitions": "A level is the Fermi level at which two relaxed charges are equal in energy, whatever barrier lies between them. A vertical level keeps the atoms of its first charge, and has no attraction between electron and hole. Each method's edges are its own highest filled and lowest empty levels of the same cell with nothing added. They can be tail states, and they and the film's own traps can lie on the miscoordinated atoms that a fast quench leaves. U is the level at which a charge gains an electron less that at which it loses one. It is given only at sites where every carrier is on or beside the defect, so its mean needn't be the difference of the mean levels. A carrier counts as spread if under about half of it lies in a sphere of 15 atoms' volume. So small a cell can't hold a shallow, hydrogen-like state. A state with no unpaired electron is spin-restricted. Each method has its own state of each charge, which is the lowest that it found, except that one with a spread carrier has to be 0.7 eV lower to count, and one with a carrier trapped elsewhere 0.5 eV. Charges that weren't tried can be lower, as the film itself can trap further carriers. A bond is any contact within 0.45 Å of the covalent radii's sum that no third atom bridges at over 80°. Formation energies have the Fermi level at the method's own valence edge, and exchange atoms with black P and O₂ molecules. They leave out what the glass itself gained, where undoing the defect shows a gain. An atom's spin or share is that in its Voronoi cell.", "charges_tried": ["+1", "0", "−1"], "site": "2 of 6", "place_angstrom": [3.38, 4.55, 1.39], "bonds_of_the_O_that_was_there_in_r2scan": "Ta at 1.82, Ta at 1.93 Å", "the_host_cells_atoms_by_number_of_bonds_in_r2scan": {"O": {"2": 39, "3": 36}, "Ta": {"5": 3, "6": 19, "7": 7, "8": 1}}, "structure_before_relaxing_made_from_the_r2scan_host": {"lattice_angstrom": [[10.972, 0.326, 0.178], [0.326, 10.692, 0.306], [0.178, 0.302, 11.403]], "positions_angstrom": {"O1": [9.12, 1.11, 5.41], "O2": [6.64, 9.66, 9.04], "O3": [6.94, 6.23, 7.43], "O4": [2.41, 11.3, 6.2], "O5": [-0.69, 6.85, 5.86], "O6": [0.71, 10.57, 8.87], "O7": [4.7, 2.61, 10.35], "O8": [5.0, 7.22, 8.99], "O9": [5.05, 10.96, 4.93], "O10": [4.13, 5.21, 5.41], "O11": [1.78, 2.2, 9.85], "O12": [7.24, 2.14, 0.61], "O13": [6.12, 8.64, 3.87], "O14": [2.3, 6.56, 7.61], "O15": [3.1, 6.68, 10.69], "O16": [1.21, -0.17, 0.06], "O17": [9.2, 5.9, 4.28], "O18": [11.85, 8.94, 10.78], "O19": [10.72, 2.73, 11.84], "O20": [6.11, 3.66, 3.48], "O21": [3.36, 7.73, 4.37], "O22": [10.75, 1.38, 3.61], "O23": [0.74, 7.41, 3.54], "O24": [1.09, 4.45, 0.43], "O25": [10.9, 8.22, 8.24], "O26": [6.83, 5.93, 4.72], "O27": [7.34, 10.65, 6.46], "O28": [9.76, 2.86, 9.66], "O29": [2.49, 4.42, 9.53], "O30": [5.36, 8.13, 11.57], "O31": [5.08, 6.54, 2.51], "O32": [4.83, 9.87, 7.11], "O33": [9.37, 0.71, 1.64], "O34": [8.5, 4.32, 6.14], "O35": [7.92, 8.31, 6.05], "O36": [9.06, 9.84, 4.25], "O37": [0.17, 4.16, 8.31], "O38": [1.68, 2.04, 1.8], "O39": [10.62, 2.53, 6.91], "O40": [9.73, 5.13, 11.0], "O41": [7.64, 4.14, 8.94], "O42": [5.32, 7.67, 6.09], "O43": [-1.21, 10.54, 10.7], "O44": [2.3, 7.06, 1.43], "O45": [9.37, 5.84, 7.84], "O46": [1.03, 5.11, 5.94], "O47": [9.27, 8.24, 10.52], "O48": [0.05, 4.51, 2.79], "O49": [8.17, 2.11, 7.61], "O50": [3.13, 0.96, 8.37], "O51": [4.05, 9.06, 2.14], "O52": [7.53, 6.54, 10.31], "O53": [1.52, 9.93, 2.88], "O54": [2.13, 5.14, 3.78], "O55": [3.35, 3.11, 3.4], "O56": [2.87, 3.1, 7.06], "O57": [10.34, 6.9, 1.13], "O58": [4.72, 1.64, 1.7], "O59": [1.23, 2.74, 4.7], "O60": [5.44, 5.37, 10.97], "O61": [3.26, 9.29, 9.56], "O62": [6.61, 10.23, 1.36], "O63": [5.05, 10.72, 10.9], "O64": [4.38, 2.5, 5.35], "O65": [4.72, 4.62, 8.47], "O66": [7.19, 1.25, 9.94], "O67": [7.52, 7.62, 1.45], "O68": [7.94, 5.13, 1.75], "O69": [11.21, 10.17, 6.13], "O70": [0.66, 6.06, 9.71], "O71": [6.82, 1.14, 3.43], "O72": [8.72, 3.01, 3.49], "O73": [9.09, 10.19, 8.16], "O74": [5.35, 1.66, 7.69], "Ta75": [2.46, 8.34, 2.86], "Ta76": [4.45, 6.31, 12.17], "Ta77": [7.82, 4.61, 3.48], "Ta78": [5.12, 9.08, 9.89], "Ta79": [0.24, 5.82, 4.24], "Ta80": [0.33, 6.09, 7.58], "Ta81": [2.77, 3.79, 5.21], "Ta82": [5.98, 8.61, 1.94], "Ta83": [0.95, 6.64, -0.04], "Ta84": [8.39, 6.34, 6.15], "Ta85": [1.78, 3.88, 2.24], "Ta86": [0.42, 0.71, 1.55], "Ta87": [5.6, 1.16, 0.05], "Ta88": [11.29, 4.23, 10.46], "Ta89": [8.83, 1.56, -0.27], "Ta90": [9.37, 9.85, 6.15], "Ta91": [8.78, 6.74, 11.74], "Ta92": [8.68, 1.03, 3.46], "Ta93": [0.26, 1.14, 5.36], "Ta94": [10.26, 9.46, 9.58], "Ta95": [5.11, 2.06, 3.51], "Ta96": [3.45, 2.87, 8.94], "Ta97": [7.32, 11.47, 8.37], "Ta98": [3.45, 6.04, 8.92], "Ta99": [6.5, 5.53, 9.11], "Ta100": [6.09, 9.38, 5.7], "Ta101": [3.84, 0.93, 6.44], "Ta102": [4.97, 6.63, 4.59], "Ta103": [2.15, 10.82, 9.91], "Ta104": [9.28, 3.69, 7.79], "P105": [3.38, 4.55, 1.39]}}, "gap_in_hse06_ev": 4.84, "gap_in_r2scan_ev": 3.73, "levels": [{"charges": "+1/0", "above_valence_edge_in_hse06_ev": 4.31, "below_conduction_edge_in_hse06_ev": 0.53, "above_valence_edge_in_r2scan_ev": 3.53, "notes_on_hse06": ["Here the spin changes on the atoms beside the P, and hardly on the P itself."]}, {"charges": "0/−1", "above_valence_edge_in_hse06_ev": 3.76, "below_conduction_edge_in_hse06_ev": 1.08, "above_valence_edge_in_r2scan_ev": 2.91, "notes_on_hse06": ["Here the spin changes on the atoms beside the P, and hardly on the P itself."]}, {"charges": "+1/−1", "above_valence_edge_in_hse06_ev": 4.04, "below_conduction_edge_in_hse06_ev": 0.81, "above_valence_edge_in_r2scan_ev": 3.22}], "vertical_levels": [{"from_charge": "0", "to_charge": "+1", "above_valence_edge_in_hse06_ev": 3.06, "below_conduction_edge_in_hse06_ev": 1.78}, {"from_charge": "−1", "to_charge": "0", "above_valence_edge_in_hse06_ev": 2.44, "below_conduction_edge_in_hse06_ev": 2.4}], "u_by_charge_in_hse06_ev": {"0": -0.55}, "states_in_hse06": [{"charge": "+1", "unpaired_electrons": 0, "carriers": "on or beside the defect", "lowest_of_the_charges_tried_at_fermi_levels": "below 4.04 eV", "formation_energy_in_r2scan_ev": 3.49, "correction_included_in_hse06_ev": 0.15, "bonds_of_the_added_P": "O at 1.71, Ta at 2.35, Ta at 2.68 Å", "new_bonds_between_anions": ["O60–P105 at 1.71 Å"], "other_minima": [{"uncorrected_energy_over_this_in_hse06_ev": 0.1, "unpaired_electrons": 0}], "unpaired_electrons_tried_in_either_method": [0, 2], "starts": {"HSE06": 2, "r²SCAN": 12}, "largest_force_ev_per_angstrom": 0.023, "relaxed_positions_of_atoms_that_moved_over_0.15_angstrom": {"O14": [2.27, 6.5, 7.76], "O15": [2.89, 7.04, 10.73], "O18": [11.64, 8.9, 10.9], "O20": [6.18, 3.61, 3.64], "O21": [3.4, 7.87, 4.43], "O30": [5.53, 8.07, 11.48], "O31": [5.13, 6.6, 2.65], "O44": [2.09, 6.84, 1.62], "O47": [9.1, 8.07, 10.49], "O51": [3.92, 8.53, 1.87], "O52": [7.25, 6.2, 10.57], "O53": [1.77, 10.05, 2.86], "O55": [3.49, 3.36, 3.24], "O57": [10.2, 6.85, 1.2], "O58": [4.72, 1.47, 1.75], "O60": [4.66, 5.45, 10.95], "O64": [4.25, 2.49, 5.25], "Ta75": [2.34, 8.32, 3.02], "Ta76": [4.16, 6.89, 12.37], "Ta77": [7.86, 4.56, 3.62], "Ta83": [0.77, 6.59, 0.01], "Ta85": [1.89, 4.0, 2.17], "Ta91": [8.68, 6.55, 11.78], "Ta94": [10.14, 9.36, 9.66], "Ta98": [3.4, 6.08, 9.15], "P105": [4.28, 4.25, 0.99]}}, {"charge": "0", "unpaired_electrons": 1, "carriers": "on or beside the defect", "formation_energy_in_r2scan_ev": 7.02, "bonds_of_the_added_P": "O at 1.73, Ta at 2.35, Ta at 2.36 Å", "new_bonds_between_anions": ["O55–P105 at 1.72 Å"], "atoms_with_most_spin": [{"atom": "Ta76", "spin": 0.58, "from_the_added_atom_angstrom": 2.4, "bonds": "O at 1.86, O at 2.05, O at 2.10, O at 2.17, O at 2.20, P at 2.36 Å"}], "other_minima": [{"uncorrected_energy_over_this_in_hse06_ev": -0.39, "unpaired_electrons": 1, "carriers": "some trapped elsewhere in the film"}], "unpaired_electrons_tried_in_either_method": [1], "starts": {"HSE06": 2, "r²SCAN": 12}, "largest_force_ev_per_angstrom": 0.024, "relaxed_positions_of_atoms_that_moved_over_0.15_angstrom": {"O15": [3.0, 6.85, 10.65], "O17": [9.15, 6.04, 4.33], "O18": [11.74, 8.83, 10.88], "O20": [6.22, 3.6, 3.64], "O29": [2.54, 4.5, 9.66], "O39": [10.68, 2.67, 6.73], "O48": [-0.13, 4.59, 2.88], "O50": [3.16, 1.11, 8.29], "O52": [7.49, 6.42, 10.4], "O55": [3.62, 3.37, 3.02], "O56": [2.81, 3.36, 7.1], "O58": [4.82, 1.5, 1.74], "O59": [1.42, 2.75, 4.42], "O60": [5.19, 5.55, 10.73], "O64": [4.09, 2.49, 5.17], "O74": [5.44, 1.65, 7.48], "Ta77": [7.91, 4.57, 3.62], "Ta81": [2.68, 3.94, 5.3], "Ta85": [1.53, 3.73, 2.42], "P105": [3.63, 3.92, 1.38]}}, {"charge": "−1", "unpaired_electrons": 0, "lowest_of_the_charges_tried_at_fermi_levels": "above 4.04 eV", "formation_energy_in_r2scan_ev": 9.92, "correction_included_in_hse06_ev": -0.02, "bonds_of_the_added_P": "Ta at 2.19, Ta at 2.36 Å", "unpaired_electrons_tried_in_either_method": [0], "starts": {"HSE06": 1, "r²SCAN": 9}, "largest_force_ev_per_angstrom": 0.011, "relaxed_positions_of_atoms_that_moved_over_0.15_angstrom": {"O38": [1.59, 1.9, 1.91], "O53": [1.43, 9.81, 2.79], "O60": [5.46, 5.62, 10.79], "Ta85": [1.65, 3.74, 2.38], "P105": [3.54, 3.92, 0.96]}}]}